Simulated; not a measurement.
{"formula": "La2SiO5", "space_group": "C2/c", "property": "point defect", "of": {"defect": "Al on Si's site", "site": ["Si", "4e", 0, 0.8725, 0.25]}, "method": {"name": "r²SCAN supercell at one k-point, searched from several starting structures in PBEsol, corrected for its size, and set against HSE06's band edges", "program": "VASP 6.6.1, with our DFT code for the band edges and the permittivity, and pydefect 0.10.1 for the correction", "known_error": "Twenty-four acceptors' levels were 0.26 eV from measured ones on average, and mostly too deep; formation energies were 0.5 eV off for Schottky and Frenkel pairs, nearly all in halides, and a like calculation of neutral oxygen vacancies was 0.8 eV off."}, "notes": ["Charges from +1 to −1 were calculated, in a supercell of 96 atoms whose images lie 11.4 Å apart. There, at one mean-value k-point, away from Γ, VASP relaxed eleven defect structures with PBEsol, and then, with r²SCAN, the best at each charge that the defect held. A relaxation stops, often at its first step in the second functional, once it is predicted to gain under 4 meV more in the first or 8 meV in the second, and that gain is counted. One that runs out of steps may have up to 50 meV left. The size correction (after Kumagai and Oba) uses a static permittivity of 11.6 to 15.0 by axis. Of two sites it is on the one that is lowest at a charge of −1, by 0.12 eV in PBEsol. Its other charges were started only there, and on another site its levels may differ.", "Only the nearest neighbours are listed, so longer bonds may be left out.", "The remaining notes are on the crystal's structure and ground state.", "The gap in r²SCAN is typically 20 to 30% too narrow, by our tests."], "caution": "Some of these results are doubtful; see the notes after them.", "structure": {"cell": {"a": 11.433, "b": 11.853, "c": 11.655, "beta": 98.8}, "sites": [["La", "8f", 0.0253, 0.1383, 0.4294], ["La", "8f", 0.1411, 0.3571, 0.9302], ["La", "8f", 0.1915, 0.3327, 0.2575], ["Si", "4e", 0, 0.8725, 0.25], ["Si", "8f", 0.1683, 0.4023, 0.5595], ["O", "4e", 0, 0.248, 0.25], ["O", "8f", 0.0217, 0.0514, 0.637], ["O", "8f", 0.0595, 0.3123, 0.5389], ["O", "8f", 0.1155, 0.2077, 0.7898], ["O", "8f", 0.1293, 0.4818, 0.1197], ["O", "8f", 0.1659, 0.22, 0.0767], ["O", "8f", 0.2047, 0.4439, 0.4344], ["O", "8f", 0.2159, 0.1567, 0.3661]], "relaxed_in": "r²SCAN", "starting_structure": "a calculated one from the Materials Project"}, "values": {"stable_charges": null, "transition_levels": null, "formation_energy_with_fermi_level_at_valence_band_top_eV": null, "formation_energy_with_fermi_level_in_mid_gap_eV": null}, "ground_state": {"method": "r²SCAN", "program": "our DFT code", "energy_above_hull_meV_per_atom": 76, "magnetic_order": "none"}, "notes_on_the_results": {"notes": ["The band edges are HSE06's, by our DFT code, 5.6 eV apart. Aligned by the mean electrostatic potential, HSE06's valence-band top lies 0.71 eV below r²SCAN's, and its conduction-band bottom 0.34 eV above r²SCAN's, whose gap is 4.51 eV with the supercell's settings. Unless it is said below, a deep level stays put while those edges move, so its depth changes by that edge's shift.", "The defect's levels aren't settled, since at a charge of 0 a run didn't finish or didn't settle.", "The study goes on without counting those runs of the defect, so none of the numbers below is settled. As the Fermi level rises through the gap, the defect's charge goes from 0 to −1. (0/−1) lies 1.27 eV above the valence-band top and 4.30 eV below the conduction-band bottom: its hole traps itself on a single O (one with 1 Al and 2 La neighbours). That comes from the closed shell's own orbital, counted from the band edge, which avoids the self-interaction that spreads such a carrier. This level moves with that edge, so HSE06's shift is no part of its depth. A missing state could only deepen the acceptor level.", "At a charge of −1, it has 4 O at 1.77 Å, where Si had 4 O at 1.64 Å. At a charge of 0 the defect has the trapped hole. 72% of its orbital is on one O, with 12% on another O nearby. The first O's bond to Al, of 1.76 Å, lengthens by 0.03 Å, and its 2 bonds to La, of 2.31 Å, lengthen by between 0.18 and 0.21 Å.", "Formation energy, not settled: 0.79 eV with the Fermi level in mid-gap (2.31 eV at the valence-band top and −1.99 eV at the conduction-band bottom), under the conditions of growth that favour the defect most, with chemical potentials, counted from the elements at 0 K, of −7.53 eV for Al and −7.64 eV for Si, in equilibrium with O₂ gas at 1000 K and 1 bar, solid La₄SiO₈ (structure by analogy), solid La₂Si₂O₇ from the Materials Project and solid La₅AlSi₂O₁₃ from the Materials Project. Where the energy is below zero, the defect would form until it had moved the Fermi level. These energies put the crystal 42 meV per atom above its competing phases of other formulas, so it is taken as level with them, which narrows the chemical potentials' range or fixes them.", "At a charge of 0 the defect can capture an electron from the conduction-band bottom, which frees 4.30 eV. Its luminescence isn't settled, since its levels aren't, so these numbers are only for information. The atoms then move, by 3.3 amu^½ Å in mass-weighted distance, and give 1.24 eV to phonons, so the emission peaks at 3.05 eV. Of that relaxation, 0.37 eV is the correction for the cell's size, mostly for the ions' polarisation beyond it. The motion and its forces are only those within the cell. By the forces that set off that motion, the phonons' mean energy is 54 meV, and so the Huang–Rhys factor is 23. That makes the band 0.61 eV wide at half its height in the cold, and 0.69 eV at 300 K. The two states' parabolas cross 1.9 eV up, which is the classical barrier to capture without light. Any error in HSE06's gap passes into these energies.", "At a charge of 0 at least one starting structure didn't settle, or rearranged the whole cell, and is left out. Much of the conduction-band bottom lies on La, whose 4f levels r²SCAN misplaces, so the defect's levels are less sure than usual.", "The remaining notes are on the crystal's structure and ground state.", "The crystal lies 76 meV per atom above another structure of this formula, one from the Materials Project in space group P2_1/c."]}, "run_times": {"this_property": ["Our DFT code, r²SCAN single point (48 atoms, 16 k-points): 11 s on 16 vCPUs (AMD EPYC).", "Our DFT code, HSE06 single point (48 atoms, 8 k-points): 3.7 min on 32 vCPUs (AMD EPYC).", "Our DFT code, r²SCAN single point with band energies (48 atoms, 30 k-points, bands at 4 k-points): 18 s on 16 vCPUs (AMD EPYC).", "Our DFT code, r²SCAN DFPT Γ-point phonons, permittivity and Born charges with their ground state (48 atoms, 16 k-points, further k-points of its own for the field's response): 2.8 min on 16 vCPUs (AMD EPYC).", "pydefect, finite-size charge corrections, 17 runs: 2 to 6 s each on 4 vCPUs (AMD EPYC), summing to 51 s.", "Its runs, timed or not, include those on the perfect crystal, and any on an element, but not those behind its hull of competing phases."]}}